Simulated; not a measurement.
{"formula": "Co3InSnS2", "space_group": "R-3m", "property": "doping limits", "method": {"name": "r²SCAN supercells of the charged native defects, at one k-point, corrected for their size, and set against HSE06's band edges", "program": "VASP 6.6.1, with our DFT code for the band edges and the permittivity, and pydefect 0.10.1 for the correction", "known_error": "Where two crystals' limits differed by 0.75 eV or more, the one with the lower value had reached the higher measured carrier density in 26 of 26 p-type pairs, mostly against three oxides, and 36 of 47 n-type ones, and in wide gaps the limits can be too hopeful by 0.7 eV or more."}, "notes": ["A limit is the Fermi level at which the first of these native defects costs nothing, and says nothing of whether a dopant dissolves or is shallow.", "The remaining notes are on the crystal's structure and ground state.", "r²SCAN puts the magnetic metals Cr, Fe and Co too low in energy beside many of their compounds, so this crystal's energy above the hull may be too high."], "caution": "The crystal's structure or ground state is in some doubt; see the notes after the results.", "structure": {"cell": {"a": 5.252, "c": 13.528}, "sites": [["Co", "9d", 0.5, 0, 0.5], ["In", "3a", 0, 0, 0], ["Sn", "3b", 0, 0, 0.5], ["S", "6c", 0, 0, 0.279]], "relaxed_in": "r²SCAN", "starting_structure": "a calculated one from the Materials Project"}, "values": {"host_band_gap_eV": 0.72, "p_type_limit_above_valence_band_eV": 0.53, "n_type_limit_below_conduction_band_eV": -0.23, "growth_for_these_limits": "the only one that competing phases leave"}, "ground_state": {"method": "r²SCAN", "program": "our DFT code", "energy_above_hull_meV_per_atom": 34, "magnetic_order": "none"}, "notes_on_the_results": {"notes": ["The limits are from vacancies of Co, In, Sn and S; interstitial Co, In, Sn and S; the antisites Co on In, Co on Sn, Co on S, In on Co, In on Sn, In on S, Sn on Co, Sn on In, Sn on S, S on Co, S on In and S on Sn. Net charges are in brackets, with any spin. The elements' usual charges are no guide here, so each is taken with its electrons paired at growing charges of both signs, up to one that is too great for it, and beyond 4 only as far as its ions' full charges lead. Unpaired electrons are tried where one of those states has a level for them. A listed state needn't be the defect's stable one anywhere in the gap, and at a high charge may include carriers that the host traps beside it. High spins are tried on an added Co atom, but seldom on those around a defect. A defect that rebuilds its bonds in a way that wasn't calculated may cost less, which would make a limit too hopeful. The supercell has 56 atoms, and its images lie 10.5 Å apart. There, at one mean-value k-point, away from Γ, VASP relaxed 268 defect structures with PBEsol, and then, with r²SCAN, each defect's best at each charge that it held. A relaxation stops, often at its first step in the second functional, once it is predicted to gain under 4 meV more in the first or 8 meV in the second, and that gain is counted. One that runs out of steps may have up to 50 meV left. The size correction (after Kumagai and Oba) uses a static permittivity of 51 to 52 by axis.", "Aligned by the mean electrostatic potential, HSE06's valence-band top lies 0.36 eV below r²SCAN's, and its conduction-band bottom 0.12 eV above r²SCAN's, whose gap is 0.24 eV with the supercell's settings. These values leave out spin–orbit coupling, which hardly changes the ground state's gap. HSE06 may make the gap of a non-magnetic compound of Co far too wide, as it does that of pyrite, FeS₂, by over 1 eV, and the limits then too deep. The chemical potentials are bounded by the crystal's competing phases, calculated in our DFT code with r²SCAN at 0 K. Any lower form of its own formula is ignored. These energies put the crystal 34 meV per atom above its competing phases of other formulas, so it is taken as level with them, which narrows the chemical potentials' range or fixes them.", "p-type limit: 0.53 eV, counted from the valence-band top into the gap. With the Fermi level there, Sn on In (+) costs nothing. This is with chemical potentials, counted from the elements at 0 K, of 0.00 eV for Co, −0.45 eV for In, −0.05 eV for Sn and −1.02 eV for S, in equilibrium with elemental Co, solid CoS from our own calculations, solid Co₂Sn₃S₃ from Alexandria and solid In₄SnS₄ from the Materials Project. The limit depends on how stable solid CoS and solid Co₂Sn₃S₃ really are, for which only a predicted structure was used.", "In that growth, with the Fermi level at the valence-band top, the formation energies, in the order in which the donors would pin it, are −0.53 eV for Sn on In (+), 1.57 eV for In on S (3+), 1.34 eV for interstitial Co (2+, spin 3/2), 2.23 eV for S on In (3+), 2.99 eV for interstitial Sn (4+), 1.53 eV for Co on S (2+, spin 5/2), 1.54 eV for S on In (2+, spin 1/2), 2.32 eV for interstitial Co (3+), 1.62 eV for In on S (2+, spin 1/2), 1.91 eV for Co on Sn (2+, spin 1/2), 3.85 eV for Sn on S (4+), 2.95 eV for interstitial In (3+), 2.02 eV for Sn on Co (2+, spin 1/2), 4.58 eV for interstitial S (4+), 2.74 eV for S on Sn (2+), 4.11 eV for Co on S (3+), 2.84 eV for In on Co (2+), 1.48 eV for interstitial Co (+, spin 1), 3.06 eV for S on Co (2+, spin 1/2), 3.24 eV for Sn on S (2+), 1.80 eV for Sn on S (+, spin 1/2), 1.83 eV for the Co vacancy (+), 1.85 eV for In on S (+, spin 1), 1.85 eV for Co on S (+, spin 2), 3.71 eV for interstitial Sn (2+), 3.85 eV for Co on In (2+), 3.90 eV for interstitial S (2+), 2.00 eV for S on In (+), 2.05 eV for S on Sn (+, spin 3/2), 2.17 eV for In on Co (+, spin 1/2), 2.29 eV for the Sn vacancy (+, spin 5/2), 2.35 eV for Sn on Co (+), 3.32 eV for Co on Sn (+), 3.37 eV for S on Co (+), 4.07 eV for interstitial Sn (+, spin 1/2) and 4.23 eV for interstitial S (+, spin 1/2). Where a defect costs more at a greater charge, by these energies it never takes that charge with the Fermi level in the gap. Sn on In (+) has 6 Co at 2.66 Å and 6 S at 3.15 Å, where In had 6 Co at 2.72 Å and 6 S at 3.12 Å.", "n-type limit: −0.23 eV, counted from the conduction-band bottom into the gap, and so inside the band. Only with the Fermi level there would In on Sn (−) cost nothing. By HSE06's edges that is too near the edge to tell whether n-type doping is hindered. This is in the same growth. The limit depends on how stable solid CoS and solid Co₂Sn₃S₃ really are, for which only a predicted structure was used.", "In that growth, with the Fermi level at the conduction-band bottom, the formation energies, in the order in which the acceptors would pin it, are 0.23 eV for In on Sn (−), 0.83 eV for the Co vacancy (3−), 0.57 eV for the Co vacancy (2−, spin 1/2), 1.51 eV for the In vacancy (3−), 0.75 eV for the Co vacancy (−, spin 1), 1.57 eV for Sn on S (2−), 3.19 eV for Co on In (4−), 2.61 eV for the Sn vacancy (3−, spin 1/2), 1.74 eV for Co on Sn (2−, spin 3/2), 3.37 eV for Co on Sn (3−), 2.43 eV for the Sn vacancy (2−, spin 1), 3.09 eV for Co on In (2−), 1.59 eV for Co on In (−, spin 3/2), 1.77 eV for Sn on S (−, spin 1/2), 1.97 eV for Co on Sn (−, spin 2), 2.30 eV for In on S (−), 2.32 eV for the Sn vacancy (−, spin 3/2), 2.44 eV for S on Sn (−, spin 1/2), 2.56 eV for interstitial Co (−) and 2.60 eV for Co on S (−). Where a defect costs more at a greater charge, by these energies it never takes that charge with the Fermi level in the gap. In on Sn (−) has 6 Co at 2.65 Å and 2 S at 2.98 to 3.02 Å, where Sn had 6 Co at 2.63 Å and 2 S at 2.99 Å.", "The Co vacancy (3+), the Co vacancy (2+), the In vacancy (+), the Sn vacancy (2+), the S vacancy (2+), the S vacancy (+), interstitial S (3+), Co on In (4+), Co on In (3+), Co on In (+), Co on Sn (3+), Co on Sn (4+), Co on S (5+), Co on S (4+), In on Co (4+), In on Co (3+), In on Sn (+), In on S (5+), In on S (4+), Sn on Co (3+), Sn on In (3+), Sn on In (2+), Sn on S (6+), Sn on S (3+), Sn on S (5+), S on Co (3+), S on Sn (4+), S on Sn (3+) and the In vacancy (−) are left out, since each doesn't hold that charge here, and takes electrons from the valence band or from distant atoms. Interstitial In (+), the Sn vacancy (4−), the S vacancy (2−), the S vacancy (−), interstitial Co (3−), interstitial Co (2−), interstitial In (−), interstitial Sn (2−), interstitial Sn (−), interstitial S (2−), interstitial S (−), Co on In (3−), Co on S (3−), Co on S (2−), In on Co (2−), In on Co (−), In on Sn (3−), In on Sn (2−), In on S (3−), In on S (2−), Sn on Co (−), Sn on In (−), Sn on S (4−), Sn on S (3−), S on Co (−), S on In (−) and S on Sn (2−) are left out, since each doesn't hold that charge here, and gives electrons to the conduction band or to distant atoms. Whether a defect holds a charge was tested only in PBEsol or r²SCAN, so a state that is left out might be held with the Fermi level between r²SCAN's band edge and HSE06's. The n-type limit lies beyond r²SCAN's own band edge, so such a state could pin the Fermi level sooner. A hole or an electron in a wide orbital that is made of a band's own states is taken to move with that band's edge from r²SCAN to HSE06. The formation energies above include that change, which is 0.73 eV for the Co vacancy (+), 0.73 eV for interstitial Co (3+), 0.73 eV for interstitial S (4+), 0.73 eV for Co on In (2+), 1.46 eV for Co on S (3+), 0.73 eV for In on Co (2+), 1.46 eV for Sn on S (2+), 2.18 eV for Sn on S (4+), 0.73 eV for S on In (3+), 0.73 eV for S on Sn (2+), 0.23 eV for the Co vacancy (3−), 0.12 eV for the Sn vacancy (2−, spin 1), 0.12 eV for the Sn vacancy (3−, spin 1/2), 0.23 eV for interstitial Co (−), 0.23 eV for Co on In (4−) and 0.23 eV for S on Sn (−, spin 1/2).", "The remaining notes are on the crystal's structure and ground state.", "In r²SCAN, a gap as narrow as this crystal's is often half the real one, or less."]}, "run_times": {"this_property": ["Our DFT code, r²SCAN single point (7 atoms, 108 k-points): 7 s on 4 vCPUs (AMD EPYC).", "Our DFT code, HSE06 single point with band energies, 2 runs (7 atoms, 5×5×5 k-mesh): 35 s (bands at 3 k-points) and 49 s (bands at 5 k-points) on 16 vCPUs (AMD EPYC).", "Our DFT code, HSE06 single point (7 atoms, 5×5×5 k-mesh): 21 s on 16 vCPUs (AMD EPYC).", "Our DFT code, r²SCAN single point with band energies (7 atoms, 6×6×6 k-mesh, bands at 4 k-points): 7 s on 4 vCPUs (AMD EPYC).", "Our DFT code, r²SCAN DFPT Γ-point phonons, permittivity and Born charges with their ground state (7 atoms, 7×7×7 k-mesh, further k-points of its own for the field's response): 45 s on 16 vCPUs (AMD EPYC).", "pydefect, finite-size charge corrections, 344 runs: 2 to 4 s each on 4 vCPUs, summing to 13 min.", "Its runs, timed or not, include those on the perfect crystal, and any on an element, but not those behind its hull of competing phases."]}}